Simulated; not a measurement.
{"formula": "RaLaNiRuO6", "space_group": "I-4", "property": "orbital make-up of the electronic states", "method": {"name": "r²SCAN+U (U = 2.4 eV on Ni), with Löwdin's projections of the states", "program": "our DFT code", "known_error": "In our tests on eleven compounds of Cr to Ni, VASP's U, which acts on other orbitals than our DFT code's, gave the d states 1 to 9 points more of the valence edge, in one made the lowest empty state another band's, and moved the d states' centre up by up to 0.4 eV and the anion's p down by up to 0.6 in the five where those were compared, while another choice of orbitals often changes a share by 10 to 60% of itself."}, "notes": ["Our DFT code projects the states on free atoms' orbitals, made orthogonal by Löwdin's method, and our own script averages over energy, so counts and shares are approximate.", "A shell's centre is the mean energy of the middle 80% of its filled states, over all its element's atoms, and its marks are the means around their 10% and 90% points. Its count includes its share of the bonds, so a formally empty shell has one too.", "What a shell has below the lowest energy that is counted, as in the 2s bands of N, O and F, is left out, so its count can be short.", "Energies are from the valence-band top, and states are counted down to −12 eV. A shell may have gaps between its marks, so its centre is a mean and needn't be a level. Weight in a distant band can pull a mark far out, and the centre too.", "The U lowers the filled states of the shell that it acts on and raises the empty ones, so these figures depend on its size.", "The shares of the highest filled and the lowest empty state are means over any states that are degenerate with them. Those within 0.3 eV can differ, since a flatter band nearby can outweigh that state.", "The rest of the states lies in shells that aren't named, such as most elements' outer s, or in no orbital, as between the atoms. Most metals' empty p shells aren't projected on, so their neighbours' counts and shares take in part of that weight.", "The empty d shell of Ra is projected on for the shares, and not for the counts.", "The d shells of Ra and La are wide enough to take in part of the neighbours' states, so their weight in the filled states can be too high.", "The f shell of La is empty in the free atom, so its count is mixed in from other states, and its weight in the filled states depends much on the projection.", "The values leave out spin–orbit coupling.", "The remaining notes are on the crystal's structure and ground state.", "Nearly all the compounds of Ra from which the hull is built are copies of like elements' compounds, so a missing competing phase is likelier than usual.", "The magnetic orders were compared without spin–orbit coupling, which is strong on Ru, and can change which is lowest.", "r²SCAN+U can choose the wrong magnetic order, or give one to a crystal that really has none."], "caution": "The crystal's structure or ground state is in some doubt; see the notes after the results.", "structure": {"cell": {"a": 5.628, "c": 8.135}, "sites": [["Ra", "2a", 0, 0, 0], ["La", "2b", 0, 0, 0.5], ["Ni", "2c", 0, 0.5, 0.25], ["Ru", "2d", 0, 0.5, 0.75], ["O", "4f", 0, 0.5, 0.5082], ["O", "8g", 0.2007, 0.2151, 0.73]], "relaxed_in": "r²SCAN+U (U = 2.4 eV on Ni)", "starting_structure": "a guess, made by putting other elements into another crystal's structure, with its cell estimated from like compounds, by learned potentials and a fit to DFT's volumes"}, "values": {"filled_shells": {"La 5d": {"electrons_per_atom": 1.1, "centre_eV": -3.21, "lower_mark_eV": -6.2, "upper_mark_eV": -1.1}, "La 4f": {"electrons_per_atom": 0.2, "centre_eV": -2.3, "lower_mark_eV": -4.9, "upper_mark_eV": -0.8}, "Ni 3d": {"electrons_per_atom": 8.2, "centre_eV": -3.41, "lower_mark_eV": -5.7, "upper_mark_eV": -1.4}, "Ru 4d": {"electrons_per_atom": 5.6, "centre_eV": -4.07, "lower_mark_eV": -6.2, "upper_mark_eV": -0.3}, "O 2p": {"electrons_per_atom": 5.0, "centre_eV": -2.77, "lower_mark_eV": -5.7, "upper_mark_eV": -0.9}}, "shares_within_0.3_eV_of_the_valence_band_top_percent": {"O 2p": 56, "Ru 4d": 33, "Ni 3d": 3, "La 5d": 2, "Ra 6d": 1, "La 4f": 1, "the rest": 4}, "shares_within_0.3_eV_of_the_conduction_band_bottom_percent": {"Ru 4d": 59, "O 2p": 32, "La 5d": 3, "Ni 3d": 2, "Ra 6d": 1, "La 4f": 1, "the rest": 3}, "shares_of_the_highest_filled_state_percent": {"O 2p": 59, "Ru 4d": 31, "Ni 3d": 3, "La 5d": 1, "La 4f": 1, "the rest": 4}, "shares_of_the_lowest_empty_state_percent": {"Ru 4d": 62, "O 2p": 27, "La 5d": 3, "Ni 3d": 3, "Ra 6d": 2, "La 4f": 1, "the rest": 2}}, "ground_state": {"method": "r²SCAN+U", "program": "our DFT code", "energy_above_hull_meV_per_atom": 44, "magnetic_order": "antiferromagnetic"}, "notes_on_the_results": {"notes": ["The remaining notes are on the crystal's structure and ground state.", "A non-collinear magnetic order, of which none was calculated, is likely to be lower.", "In its magnetic order, a distortion shifts atoms by up to 0.02 Å, which is averaged out in the structure that is given.", "The crystal has moments on Ru, which has no U, and in our tests on such compounds the gap in r²SCAN+U was typically a third of HSE06's."]}, "run_times": {"this_property": ["Our DFT code, r²SCAN+U single point with density of states, 2 runs (20 atoms, 100 k-points, 700-point k-mesh for the density of states, spin-polarised): 2.4 to 3.7 min each on 16 vCPUs (Intel Xeon).", "Of these, the runs added for the analysis of the shells (methods run: r²SCAN+U) used 38 vCPU-minutes.", "Of these, the runs added for the analysis of the band edges (methods run: r²SCAN+U) used 59 vCPU-minutes.", "A calculation may also rest on runs that weren't added for it."]}}